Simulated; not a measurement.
{"formula": "CuAs2O4", "space_group": "P4_2/mbc", "property": "the elastic constants, and the bulk, shear and Young's moduli", "method": {"name": "small strains, starting from the crystal as relaxed in revTPSS", "program": "VASP 6.6.1", "run_in": "revTPSS", "as_run": ["VASP strained the relaxed crystal, in revTPSS."], "in_general": "The cell is strained slightly along each independent direction, its atoms are relaxed, and the elastic constants are read from the stresses, in the ground state's own method and magnetic order. The moduli are Hill's means for a dense polycrystal at 0 K. They say how a perfect crystal gives at first, and nothing of when it yields or breaks. Our DFT code, VASP or ABINIT gives the forces and stresses, and our own scripts fit the constants to them. Outside our DFT code they also relax the atoms, and they correct VASP's stress for its cutoff."}, "notes": ["VASP strained the relaxed crystal, in revTPSS."], "values": {"bulk_modulus_in_GPa": null, "shear_modulus_in_GPa": null, "Young's_modulus_in_GPa": null}, "structure": {"cell": {"a": 8.77, "c": 5.558}, "sites": [["Cu", "4d", 0, 0.5, 0.25], ["As", "8h", 0.1576, 0.2066, 0], ["O", "8g", 0.2055, 0.7055, 0.25], ["O", "8h", 0.1254, 0.408, 0]], "relaxed_in": "revTPSS", "starting_structure": "a measured one from the Crystallography Open Database"}, "notes_on_the_results": {"notes": ["Stiffness: no result. A strained cell's calculation didn't finish."]}, "run_times": {"this_calculation": ["The learned potential PET-OMat, finite-difference Hessian to precondition DFT's relaxation, 4 runs (28 atoms): 13 to 15 s each on 4 vCPUs (AMD EPYC), summing to 56 s.", "VASP, revTPSS relaxation in a fixed cell for the elastic constants, 2 runs (28 atoms, 54 k-points, spin-polarised): 46 min (10 steps) and 52 min (9 steps) on 32 vCPUs (AMD EPYC).", "VASP, revTPSS relaxation in a fixed cell for the elastic constants (28 atoms, 54 k-points, spin-polarised, 4 steps): 41 min on 16 vCPUs (AMD EPYC).", "VASP, revTPSS relaxation in a fixed cell for the elastic constants, unfinished (28 atoms, 54 k-points, spin-polarised): 6.0 h on 16 vCPUs (AMD EPYC).", "Together these used 159 vCPU-hours."]}}